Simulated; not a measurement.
{"subject": "Diffusion of one Mo adatom on Ru(0001) with Ag in a quarter of its top layer", "series": ["Adatoms on Ru(0001) with Ag in a quarter of its top layer, in which the adatom changes", "Mo adatoms on Ru(0001), with a solute in a quarter of its top layer, in which the solute changes"], "substrate": "The cell has Ag₄Ru₆₀ and one adatom, in 10.76 × 10.76 Å at 60°, and is 21.9 Å high. It was cut from the hcp crystal (a = 2.691 Å in PBEsol, and r²SCAN+rVV10's c/a of 1.577), with close-packed rows along x, and its lowest 32 atoms are held. The added element's arrangement is a chosen model, p(2×2), and wasn't compared with others, such as mixed, clustered or misfitted ones. The clean slab was relaxed in each semilocal method, also from one random shake, which found nothing lower by over 0.02 eV. No other reconstruction was tried, whatever the real face does.", "method": {"PBEsol": "Plane-wave PAW in the DFT code, with a cutoff of 420 eV (the middle of a smooth one), 3 × 3 k-points centred on Γ, Gaussian smearing of 0.15 eV extrapolated to zero, and a dipole correction. Sites and saddles were run without spin, unless a test of each found a lower magnetic state. Each site and saddle is converged to 0.03 eV/Å on DFT's own forces, and each saddle's DFT curvature along its path is negative or nearly zero, unless a doubt says otherwise. Forces had an SCF tolerance of 1e-6 eV an atom, which is looser than the default. Each energy had the default, and the program's search for lower electronic states. In a magnetic slab that search keeps the order of the slab's moments.", "r²SCAN+rVV10": "Converged in the same way at its own lattice constant (+0.2%), with a cutoff of 450 eV. Its points began at PBEsol's, and it had no search of its own for other sites or paths.", "RPBE": "Converged in the same way at its own lattice constant (+1.6%), with a cutoff of 420 eV. Its points began at PBEsol's, and it had no search of its own for other sites or paths.", "search": "The learned potential PET-MAD-S v1.6.0 and then PET-OMAD-S v1.0.0, corrected to this case's 25 PBEsol points, proposed the structures. From 9 unlike places it found 2 sites and traced 1 path between sites, and 1 exchange with one surface atom, of which DFT followed the lowest if it came within about 0.6 eV of the hops. Every energy here is DFT's, but which sites a saddle joins, and the stability of each point in other directions, rest on that corrected potential.", "left_out": "The energies have no zero-point or thermal part, and no spin–orbit coupling. The cell is neutral, and the surface has no defects but those named."}, "known_errors": ["No measurement on a strained, capped, alloyed or partly covered metal was compared. Against 87 measured barriers on flat faces, mostly of metals, r²SCAN+rVV10's median error is 26% (0.08 eV), more often too high than too low, which misses our mark of 20%. Between cases that share an adatom or a substrate and differ by over 0.1 eV, it has the right order in 169 of 186 pairs, with a mean error of 47% of the mean difference. The measurements have errors too, and those of different laboratories sometimes differ severalfold. On the 67 that all three have, the median errors are 25% in r²SCAN+rVV10, 26% in PBEsol and 19% in RPBE.", "Against 26 measured adsorption energies of metal atoms, nearly all on metals, r²SCAN+rVV10's median error is 26% (0.53 eV; always guessing the measured median gives 15%), and it binds too strongly in 21. That misses our mark of 10%.", "A harder search from other starts, begun on another potential, was made for 24 random cases of this sort. It changed none of 31 barriers by over 0.03 eV, and 2 more had a value in only one of the searches. Rearranged structures are only met by chance, and it met one over 0.1 eV below the usual search's lowest in 1 of those cases. In one its lowest site was 1.6 eV (20%) higher.", "In 15 random cases on flat metals, two more layers with a finer k-mesh and more vacuum changed barriers by a mean of 0.01 eV (2% of their mean size) and at most 0.03 eV, and adsorption energies by a mean of 0.04 eV (1% or less of their mean size) and at most 0.14 eV. In 1 case the larger cell gave no barrier. In one more the two cells' lowest sites were unlike structures, 2.8 eV apart.", "In 11 random cases on flat metals, a wider cell changed barriers by a mean of 0.01 eV (3% of their mean size) and at most 0.07 eV, and adsorption energies by a mean of 0.04 eV (1% of their mean size) and at most 0.11 eV. In one more the two cells' lowest sites were unlike structures, 1.1 eV apart."], "meanings": "An adsorption energy is from the clean slab and the free atom, and is negative where the atom binds. A barrier for hopping is the highest saddle on the lowest route that was found from the adatom's lowest site to a copy of it, less that site's energy. A structure counts as rearranged, and not as a site, if an atom of the slab has left its place, or if the adatom lies over 2 Å below where it would touch the slab from above (by covalent radii). In an exchange the adatom takes a surface atom's place, and that atom becomes the adatom. Its barrier also counts from the lowest site.", "doubts": ["Some of these results are doubtful; see the notes after them."], "energies_eV": {"barrier for hopping, in the easiest direction": {"PBEsol": 2.204, "r²SCAN+rVV10": 2.128, "RPBE": 2.108}, "barrier for exchange with a surface atom": {"PBEsol": 2.227, "r²SCAN+rVV10": 2.113, "RPBE": 1.74}, "adsorption energy": {"PBEsol": -6.428, "r²SCAN+rVV10": -5.357, "RPBE": -5.127}, "energy after an exchange, from the adatom's lowest site": {"PBEsol": -1.412}}, "agreement_between_methods": ["The barrier for hopping spans 0.096 eV among these 3 methods, or 4% of their mean size.", "The adsorption energy spans 1.301 eV among these 3 methods, or 23% of their mean size.", "Of the easiest hop and exchange, the easiest hop is lower in PBEsol, while exchange is lower in RPBE, while the two lie within 0.02 eV in r²SCAN+rVV10.", "They agree on the sign of each energy that more than one of them gives."], "rates_per_second": {"about": "At 25, 100, 250 and 400 °C, for crossing one copy of that saddle from the site that its barrier counts from, by transition-state theory with no tunnelling or recrossing. Every method takes PBEsol's prefactors, which treat the adatom alone, on a held slab, as a quantum harmonic oscillator. The prefactors haven't been checked against measurements, and an error of 0.1 eV in a barrier changes a rate 49-fold at 25 °C and 5.6-fold at 400 °C.", "hopping, in the easiest direction": {"prefactor": "3.3e12, 3.3e12, 3.3e12, 3.3e12 (from vibrations of 3.9, 3.9 and 7.4 THz at the site, and 4.5 and 7.8 THz across the saddle)", "PBEsol": "1.8e-25, 5.6e-18, 1.9e-9, 1.0e-4", "r²SCAN+rVV10": "3.5e-24, 5.9e-17, 1.0e-8, 3.8e-4", "RPBE": "7.6e-24, 1.1e-16, 1.6e-8, 5.4e-4", "fastest_over_slowest": "42, 20, 8.4, 5.2"}, "exchange with a surface atom": {"prefactor": "3.3e12, 3.3e12, 3.3e12, 3.3e12 (assumed to be that for hopping in the easiest direction, so these rates may be tenfold off or more)", "PBEsol": "7.4e-26, 2.7e-18, 1.1e-9, 6.9e-5", "r²SCAN+rVV10": "6.3e-24, 9.5e-17, 1.4e-8, 4.9e-4", "RPBE": "1.3e-17, 1.0e-11, 5.6e-5, 3.1e-1", "fastest_over_slowest": "1.7e8, 3.8e6, 4.9e4, 4.4e3"}}, "routes_in_PBEsol": {"barrier for hopping, in the easiest direction": "Routes of this height span the whole plane. On the corrected potential one of them has 2 moves, of 3.1 and 3.1 Å, and advances by (-2.7, -4.7) Å.", "barrier for exchange with a surface atom": "On the corrected potential the Ag atom that is pushed out ends 5.4 Å from where the adatom was."}, "sites_and_saddles_in_PBEsol": {"lowest site": {"place": "an hcp hollow (above an atom of the second layer)", "nearest_neighbours_A": "3 Ru at 2.33", "height_over_the_clean_slab's_outermost_atom_A": 1.27, "most_displaced_atom_of_the_slab": "Ru, by 0.17 Å", "adatom's_Bader_charge_e": 0.48, "adatom's_Hirshfeld_moment_muB": 0.0, "change_in_the_work_function_eV": -0.56, "atoms_around_the_adatom_A": "Mo 0.00 0.00 0.00; Ru 1.48 -0.85 -1.59; Ru 0.00 1.71 -1.59; Ru -1.48 -0.85 -1.59; Ag 0.00 -3.11 -1.20; Ag 2.69 1.56 -1.20; Ag -2.70 1.56 -1.20; Ru 0.00 0.00 -3.70"}, "saddle of the hop": {"energy_over_the_lowest_site_eV": 2.204, "place": "0.5 Å from a bridge", "nearest_neighbours_A": "1 Ru at 2.11", "height_over_the_clean_slab's_outermost_atom_A": 1.45, "most_displaced_atom_of_the_slab": "Ag, by 0.22 Å", "adatom's_Bader_charge_e": 0.5, "adatom's_Hirshfeld_moment_muB": 0.0, "change_in_the_work_function_eV": -0.68, "adatom's_rough_share_of_the_motion_along_the_path": 0.87, "atoms_around_the_adatom_A": "Mo 0.00 0.00 0.00; Ru 0.50 -0.96 -1.81; Ag -1.06 1.71 -1.53; Ru 1.62 1.55 -1.67; Ru -2.26 -0.72 -1.69; Ru 3.11 -0.82 -1.80; Ru -0.92 -3.15 -1.79; Ag 1.77 -3.16 -1.36; Ru -0.96 0.00 -3.89"}, "saddle of the exchange": {"energy_over_the_lowest_site_eV": 2.227, "nearest_neighbours_A": "2 Ru at 2.20", "height_over_the_clean_slab's_outermost_atom_A": 1.15, "most_displaced_atom_of_the_slab": "Ag, by 1.83 Å, with its neighbours 1 Mo at 2.64, 2 Ru at 2.67 Å", "adatom's_Bader_charge_e": 0.59, "adatom's_Hirshfeld_moment_muB": 0.0, "change_in_the_work_function_eV": -0.54, "adatom's_rough_share_of_the_motion_along_the_path": 0.59, "atoms_around_the_adatom_A": "Mo 0.00 0.00 0.00; Ru 1.49 0.68 -1.47; Ru -1.49 0.68 -1.47; Ag 0.01 -2.61 0.40; Ru 0.00 3.05 -1.51; Ru 2.57 -1.72 -1.49; Ru -2.57 -1.72 -1.49; Ru 0.00 1.45 -3.60; Ru 1.32 -0.88 -3.58; Ru -1.32 -0.88 -3.58"}, "end of the exchange": {"energy_over_the_lowest_site_eV": -1.412, "nearest_neighbours_A": "2 Ru at 2.59, 1 Ru at 2.60, 4 Ru at 2.66, 2 Ru at 2.68", "height_over_the_clean_slab's_outermost_atom_A": -0.33, "most_displaced_atom_of_the_slab": "Ag, by 3.63 Å, with its neighbours 2 Ru at 2.71, 1 Ru at 2.72 Å", "place": "in the place of the atom that it pushed out", "adatom's_Bader_charge_e": 0.7, "adatom's_Hirshfeld_moment_muB": 0.0, "change_in_the_work_function_eV": -0.44, "atoms_around_the_adatom_A": "Mo 0.00 0.00 0.00; Ru 0.02 -1.53 -2.08; Ru -1.32 0.78 -2.08; Ru 1.35 0.78 -2.07; Ru 1.36 -2.29 -0.03; Ru -1.30 2.32 -0.03; Ru -1.31 -2.32 -0.03; Ru -2.66 0.02 -0.03; Ru 1.33 2.32 -0.02; Ru 2.68 -0.01 -0.02; Ru -2.68 -1.55 -2.09; Ru 2.71 -1.55 -2.08; Ru 0.02 3.12 -2.08; Ag -2.70 -1.55 2.18"}, "other site 1": {"energy_over_the_lowest_site_eV": 0.492, "place": "an fcc hollow (above no atom of the second layer)", "nearest_neighbours_A": "3 Ru at 2.32", "height_over_the_clean_slab's_outermost_atom_A": 1.31, "most_displaced_atom_of_the_slab": "Ru, by 0.21 Å", "adatom's_Bader_charge_e": 0.49, "adatom's_Hirshfeld_moment_muB": 0.0, "change_in_the_work_function_eV": -0.53, "atoms_around_the_adatom_A": "Mo 0.00 0.00 0.00; Ru 1.49 0.86 -1.56; Ru -1.49 0.86 -1.56; Ru 0.00 -1.72 -1.56; Ag 0.00 3.11 -1.25; Ag 2.70 -1.56 -1.25; Ag -2.70 -1.56 -1.25; Ru 0.00 1.55 -3.75; Ru 1.35 -0.78 -3.75; Ru -1.35 -0.78 -3.75"}}, "clean_surface": {"work_function_eV": {"PBEsol": 5.09, "r²SCAN+rVV10": 5.05, "RPBE": 4.74}, "top_layer's_d_band_centre_from_the_Fermi_level_eV": {"PBEsol": {"Ag": -4.25, "Ru": -1.46}}, "largest_Hirshfeld_moment_of_an_atom_muB": {"PBEsol": 0.0, "r²SCAN+rVV10": 0.41, "RPBE": 0.0}}, "free_atom": {"moment_muB": {"PBEsol": 6.0, "r²SCAN+rVV10": 6.0, "RPBE": 6.0}}, "notes_on_the_results": {"doubts": ["For the saddle of the hop, the program warned in r²SCAN+rVV10 that it couldn't confirm the electronic state as the lowest.", "The clean slab is magnetic in r²SCAN+rVV10 (up to 0.41 μB on an atom), but not in PBEsol and RPBE. That magnetism may be an error of the functional, which its values then carry."]}, "run_times": ["r²SCAN+rVV10 relaxation of a bulk metal in the DFT code (2 atoms): 12 s on 8 vCPUs (AMD EPYC).", "r²SCAN+rVV10 relaxation of a clean slab (64 atoms): 1,493 s on 16 vCPUs (AMD EPYC).", "PBEsol relaxation of a bulk metal in the DFT code (2 atoms): 8 s on 8 vCPUs (AMD EPYC).", "PBEsol relaxation of a clean slab, 2 runs (64 atoms): 67 to 329 s each on 16 vCPUs (AMD EPYC).", "search for sites and paths on the learned potential PET-MAD-S v1.6.0 (65 atoms): 396 s on 8 vCPUs (AMD EPYC).", "PBEsol single points that steer the search in the DFT code, 7 runs (65 atoms): 54 to 393 s each on 16 vCPUs (AMD EPYC, Intel Xeon).", "search for sites and paths on the learned potential PET-OMAD-S v1.0.0, corrected to the DFT points so far, 3 runs (65 atoms): 178 to 240 s each on 8 vCPUs (AMD EPYC).", "PBEsol points that settle a minimum, and its search for lower states, in the DFT code, 3 runs (65 atoms): 279 to 717 s each on 16 vCPUs (AMD EPYC, Intel Xeon, Intel Xeon 6975P-C).", "PBEsol points that settle a saddle, and its search for lower states, in the DFT code, 2 runs (65 atoms): 253 to 254 s each on 16 vCPUs (AMD EPYC).", "PBEsol single point of a clean slab, with the search for lower states, in the DFT code (64 atoms): 274 s on 16 vCPUs (AMD EPYC).", "PBEsol states of a free atom in the DFT code (1 atoms): 10 s on 8 vCPUs (AMD EPYC).", "PBEsol single points for the adatom's vibrations in the DFT code, 2 runs (65 atoms): 107 to 174 s each on 16 vCPUs (AMD EPYC).", "r²SCAN+rVV10 single point of a clean slab, with the search for lower states, in the DFT code (64 atoms): 2,815 s on 16 vCPUs (AMD EPYC).", "r²SCAN+rVV10 states of a free atom in the DFT code (1 atoms): 25 s on 8 vCPUs (AMD EPYC).", "r²SCAN+rVV10 points that settle a minimum, and its search for lower states, in the DFT code (65 atoms): 1,776 s on 16 vCPUs (AMD EPYC).", "r²SCAN+rVV10 points that settle a saddle, and its search for lower states, in the DFT code, 2 runs (65 atoms): 2,295 to 5,047 s each on 16 vCPUs (AMD EPYC).", "RPBE relaxation of a bulk metal in the DFT code (2 atoms): 8 s on 8 vCPUs (AMD EPYC).", "RPBE relaxation of a clean slab, 2 runs (64 atoms): 116 to 306 s each on 16 vCPUs (AMD EPYC).", "RPBE single point of a clean slab, with the search for lower states, in the DFT code (64 atoms): 337 s on 16 vCPUs (AMD EPYC).", "RPBE states of a free atom in the DFT code (1 atoms): 9 s on 8 vCPUs (AMD EPYC).", "RPBE points that settle a minimum, and its search for lower states, in the DFT code (65 atoms): 637 s on 16 vCPUs (Intel Xeon).", "RPBE points that settle a saddle, and its search for lower states, in the DFT code, 2 runs (65 atoms): 435 to 545 s each on 16 vCPUs (AMD EPYC, Intel Xeon)."]}